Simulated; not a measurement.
{"formula": "Rb2Cr3As3", "space_group": "Amm2", "property": "electric field gradients and quadrupole couplings", "method": {"name": "r²SCAN", "program": "dft", "known_error": "In our tests on 74 crystals, none a known magnet or with a U, 83 quadrupole couplings lay typically 10% from the measured ones, but small ones can be far off, and in four salts with nearly degenerate d orbitals Fe's Mössbauer splittings were mostly 1.6 to 3 times too large."}, "notes": ["The gradients are for atoms at rest. Vzz is the tensor's principal value of largest size. A coupling is the size of eQVzz/h, for the isotope's tabulated quadrupole moment Q (Stone, IAEA, INDC(NDS)-0833, 2021). A site's number counts its element's sites in the structure's order.", "The gradients are those of the magnetic state, whose order, uneven filling of the orbitals or slight distortion can give a site a gradient or an asymmetry that the structure's symmetry forbids. Where it makes a site's atoms differ, the largest is given. An NQR line leaves out the hyperfine field of that order, which would split it.", "The remaining notes are on the crystal's structure and ground state.", "r²SCAN puts the magnetic metals Cr, Fe and Co too low in energy beside many of their compounds, so one that has been made can seem unstable, most of all where that element is among its competing phases.", "r²SCAN can give a metal moments that are too large, or that the real one lacks, and can choose the wrong order.", "r²SCAN's large moments on Cr made several metals' volumes over 5% too large in our tests."], "caution": "Some of these results are doubtful; see the notes after them.", "values": {"sites": {"Rb1": {"Vzz_1e21_V_per_m2": -7.69, "asymmetry": 0.55, "isotope": "87Rb", "quadrupole_coupling_size_MHz": 24.8, "highest_NQR_line_MHz": 13.0}, "Rb2": {"Vzz_1e21_V_per_m2": 0.9, "asymmetry": 0.45, "isotope": "87Rb", "quadrupole_coupling_size_MHz": 2.91, "highest_NQR_line_MHz": 1.5}, "Rb3": {"Vzz_1e21_V_per_m2": -7.89, "asymmetry": 0.54, "isotope": "87Rb", "quadrupole_coupling_size_MHz": 25.5, "highest_NQR_line_MHz": 13.3}, "Cr1": {"Vzz_1e21_V_per_m2": -1.45, "asymmetry": 0.03, "isotope": "53Cr", "quadrupole_coupling_size_MHz": 5.27, "highest_NQR_line_MHz": 2.64}, "Cr2": {"Vzz_1e21_V_per_m2": -1.31, "asymmetry": 0.92, "isotope": "53Cr", "quadrupole_coupling_size_MHz": 4.76, "highest_NQR_line_MHz": 2.69}, "Cr3": {"Vzz_1e21_V_per_m2": 2.24, "asymmetry": 0.37, "isotope": "53Cr", "quadrupole_coupling_size_MHz": 8.14, "highest_NQR_line_MHz": 4.16}, "Cr4": {"Vzz_1e21_V_per_m2": 2.13, "asymmetry": 0.14, "isotope": "53Cr", "quadrupole_coupling_size_MHz": 7.73, "highest_NQR_line_MHz": 3.88}, "As1": {"Vzz_1e21_V_per_m2": 7.74, "asymmetry": 0.51, "Vzz_axis": "along b", "isotope": "75As", "quadrupole_coupling_size_MHz": 58.2, "highest_NQR_line_MHz": 30.3}, "As2": {"Vzz_1e21_V_per_m2": 8.3, "asymmetry": 0.37, "Vzz_axis": "along b", "isotope": "75As", "quadrupole_coupling_size_MHz": 62.4, "highest_NQR_line_MHz": 31.9}, "As3": {"Vzz_1e21_V_per_m2": 9.6, "asymmetry": 0.37, "Vzz_axis": "at 84° to its shortest bond (to Cr)", "isotope": "75As", "quadrupole_coupling_size_MHz": 72.2, "highest_NQR_line_MHz": 36.9}, "As4": {"Vzz_1e21_V_per_m2": 10.8, "asymmetry": 0.27, "Vzz_axis": "at 87° to its shortest bond (to Cr)", "isotope": "75As", "quadrupole_coupling_size_MHz": 81.3, "highest_NQR_line_MHz": 41.1}}}, "structure": {"cell": {"a": 4.393, "b": 10.475, "c": 17.835}, "sites": [["Rb", "2a", 0, 0, 0], ["Rb", "2b", 0.5, 0, 0.2105], ["Rb", "4d", 0, 0.192, 0.8062], ["Cr", "2a", 0, 0, 0.621], ["Cr", "2b", 0.5, 0, 0.4574], ["Cr", "4d", 0, 0.143, 0.4916], ["Cr", "4e", 0.5, 0.147, 0.5905], ["As", "2a", 0, 0, 0.3771], ["As", "2b", 0.5, 0, 0.7023], ["As", "4d", 0, 0.2489, 0.6194], ["As", "4e", 0.5, 0.2463, 0.4604]], "relaxed_in": "r²SCAN", "starting_structure": "a calculated one from the Materials Cloud three-dimensional crystals database, as copied in the data set Massive Atomic Diversity"}, "ground_state": {"method": "r²SCAN", "program": "dft", "energy_above_hull_meV_per_atom": 10, "magnetic_order": "ferrimagnetic"}, "notes_on_the_results": {"notes": ["By Löwdin's projections, As2's p orbital along the axis of Vzz holds 1.28 electrons, and the two across it 1.43 each on average; As3's p orbital along the axis of Vzz holds 1.25 electrons, and the two across it 1.41 each on average; As4's p orbital along the axis of Vzz holds 1.24 electrons, and the two across it 1.42 each on average. These counts move charge from anions to cations, so they compare only between sites with like neighbours, and to about 0.03 electron. In our tests an imbalance of under 0.2 electron followed the gradient poorly.", "At Rb1, Rb2, Rb3, Cr1, Cr2, Cr3 and Cr4, a coarser mesh of k-points may change the gradient by up to a quarter, or by 0.04 × 10²¹ V/m² where it is small.", "Where the asymmetry is near 1, Vzz's sign and axis say little.", "The remaining notes are on the crystal's structure and ground state.", "The crystal's relaxation began in space group P-6m2 with 16 atoms in the primitive cell, and didn't keep that symmetry.", "A non-collinear magnetic order, of which none was calculated, is likely to be lower."]}, "run_times": {"this_property": ["r²SCAN single point with electric field gradients, 2 runs (16 atoms, spin-polarised): 2.0 min (210 k-points) and 2.9 min (480 k-points) on 16 vCPUs (AMD EPYC).", "r²SCAN single point (16 atoms, 210 k-points, spin-polarised): 2.3 min on 16 vCPUs (AMD EPYC).", "Together these used 1.9 vCPU-hours."]}}